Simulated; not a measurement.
{"material": "V(110) on LaInO₃(100) (orthorhombic perovskite structure)", "family": "metal films on ceramics with which they would react", "design": {"metal": "V(110)", "substrate": "LaInO3(100)"}, "interface": "V(110) on LaInO₃(100) (orthorhombic perovskite structure)", "metal_structure": "bcc", "model": "A clean film on a clean face, at 0 K. It is strained to a common cell with at least six of its atoms to a layer, and never to a smaller one or a multiple of that, even where the two lattices match, so it usually meets the face at many different sites. The work of adhesion is the work to part them, or twice the metal's surface energy if that is less. The contact angle follows from it by the Young–Dupré equation.", "method": "r²SCAN+rVV10 with PAW at 450 eV, in the DFT code. The learned potential PET-MAD searched for the face's reconstruction and the film's placing, and DFT relaxed the lowest that it found, with the ceramic's lower half held and the film's outer layers rigid. There is no dipole correction. Each material's crystal and surface energy, and an insulator's band edges, were calculated once beforehand, and aren't among this design's timed runs.", "check_against_measurements": {"summary": "This method failed its check. On 45 pairs that would react, changes in the work of adhesion were 1.3 J/m² from those of liquid drops, mostly read at second hand, where 0.45 was allowed and predicting none gives 0.94. Under half of the large changes had the right sign. The drops' works were divided by 0.78, for temperature. A real drop lies on the products of its reaction, while this film lies on the unreacted crystal. The angle was not scored, and the height and any barrier are unchecked.", "properties": {}}, "known_limit": "The work to part is the strained film's, while the metal's surface energy is the unstrained one. The contact angle, the cap on the work of adhesion and any interface energy therefore mix the two, and may be biased where the strain changes the film's area by over 5%, as it does in this cell. The size of that bias wasn't calculated.", "warnings": ["A barrier below about 1 eV may be no barrier at all, since r²SCAN's Fermi level stops near its own conduction edge, which lies up to 0.8 eV below HSE06's."], "caution": "Some of these results are doubtful; see the notes after them.", "work_of_adhesion_J_per_m2": 3.52, "work_to_part_J_per_m2": 3.52, "work_to_part_before_sides_relax_J_per_m2": 6.13, "work_to_part_by_PET_MAD_J_per_m2": 3.1, "given_back_as_sides_relax_J_per_m2": {"film": 0.23, "ceramic": 2.38}, "contact_angle_degrees": 78, "metal_surface_energy_J_per_m2": 2.92, "ceramic_surface_energy_mean_of_both_faces_J_per_m2": 1.37, "first_layer_above_highest_ceramic_atom_angstrom": 1.31, "first_layer_to_nearest_ceramic_atom": {"V–O": {"least_angstrom": 1.95, "mean_angstrom": 2.29, "film_atoms": 8, "film_atoms_near_the_least": 6, "near_means_within_angstrom": 0.35}, "V–La": {"least_angstrom": 3.16, "mean_angstrom": 3.59, "film_atoms": 8, "film_atoms_near_the_least": 2, "near_means_within_angstrom": 0.35}, "V–In": {"least_angstrom": 2.85, "mean_angstrom": 3.34, "film_atoms": 8, "film_atoms_near_the_least": 6, "near_means_within_angstrom": 0.35}}, "in_the_top_angstrom_of_a_cell_of_the_bare_face": "3 O, 1 La and 2 In", "area_angstrom2": 47.0, "film_principal_strains": [-0.0235, -0.0393], "angle_as_laid_between_film_shortest_in_plane_bond_and_face_shortest_repeat_degrees": 55.2, "k_mesh": [5, 3, 1], "electron_barrier_with_HSE06_edges_eV": 0.59, "ceramic_HSE06_gap_on_its_mesh_eV": 4.39, "barrier_range_over_the_middle_atoms_eV": 0.55, "barrier_definition": "The bulk's HSE06 conduction edge, lined up on the electrostatic potential at the slab's middle atoms, less the slab's r²SCAN+rVV10 Fermi level. The range is the span of those atoms' line-ups. That span is between single sites of a thin, relaxed slab, and isn't the mean's error. In 173 test designs the innermost atoms alone moved the mean by at most about 0.25 eV.", "bulk_HSE06_and_r2SCAN_edges_seconds_on_16_CPUs": 162, "crystals": ["LaInO₃ is indexed in Pnma, with a = 5.934 Å, b = 8.219 Å, c = 5.718 Å, as DFT relaxed it. It started from the Crystallography Open Database's entry 2013696, which PET-MAD relaxed first."], "structure_relaxed_by_PET_MAD": {"cell_angstrom": [[0.0, 5.718, 0.0], [-8.219, 0.0, 0.0], [0.0, 0.0, 29.999]], "elements": ["O", "O", "La", "O", "In", "In", "O", "La", "O", "O", "O", "O", "La", "O", "In", "In", "O", "La", "O", "O", "O", "O", "La", "O", "In", "In", "O", "La", "O", "O", "O", "O", "La", "O", "In", "In", "O", "La", "O", "O", "V", "V", "V", "V", "V", "V", "V", "V", "V", "V", "V", "V", "V", "V", "V", "V", "V", "V", "V", "V", "V", "V", "V", "V", "V", "V", "V", "V", "V", "V", "V", "V"], "positions_angstrom": [[-4.254, 1.949, 5.5], [-8.079, 1.949, 5.5], [-2.056, 2.728, 6.146], [-6.166, 5.07, 6.036], [-8.105, 0.088, 6.436], [-4.227, 0.088, 6.436], [-2.057, 0.398, 6.503], [-6.167, 2.8, 6.546], [-3.632, 4.03, 7.494], [-0.48, 4.03, 7.493], [-4.57, 1.062, 8.282], [-7.757, 1.064, 8.28], [-2.056, 5.594, 8.975], [-6.165, 3.534, 9.017], [-8.184, 2.884, 9.302], [-4.146, 2.883, 9.303], [-2.055, 2.26, 9.425], [-6.165, 0.092, 9.75], [-3.622, 4.599, 10.513], [-0.487, 4.599, 10.513], [-4.537, 1.782, 11.162], [-7.794, 1.786, 11.165], [-2.052, 2.978, 11.958], [-6.166, 5.148, 12.16], [-0.031, 0.009, 12.296], [-4.081, 0.008, 12.296], [-2.055, 0.682, 12.548], [-6.161, 2.771, 12.591], [-3.571, 4.04, 13.616], [-0.541, 4.041, 13.618], [-4.521, 1.167, 14.087], [-7.807, 1.166, 14.089], [-2.054, 5.656, 14.882], [-6.164, 3.505, 14.785], [0.088, 2.823, 15.435], [-4.196, 2.821, 15.438], [-2.054, 2.311, 15.709], [-6.164, 5.724, 15.324], [-3.682, 5.622, 16.706], [-0.423, 5.619, 16.7], [-8.219, 6.999, 17.984], [-6.159, 5.606, 18.4], [-12.321, 7.0, 17.988], [-10.27, 5.564, 18.092], [-8.248, 4.195, 17.959], [-6.163, 8.465, 17.836], [-12.291, 4.196, 17.96], [-10.272, 8.406, 17.603], [-8.245, 8.438, 20.145], [-6.156, 7.051, 20.209], [-12.295, 8.439, 20.144], [-10.268, 7.022, 20.144], [-8.247, 5.578, 20.218], [-6.159, 4.105, 20.189], [-12.29, 5.579, 20.218], [-10.269, 4.134, 20.148], [-8.216, 7.0, 22.394], [-6.161, 5.571, 22.394], [-12.325, 7.0, 22.394], [-10.27, 5.571, 22.394], [-8.216, 4.141, 22.394], [-6.161, 8.43, 22.394], [-12.325, 4.141, 22.394], [-10.27, 8.43, 22.394], [-8.216, 8.43, 24.498], [-6.161, 7.0, 24.498], [-12.325, 8.43, 24.498], [-10.27, 7.0, 24.498], [-8.216, 5.571, 24.498], [-6.161, 4.141, 24.498], [-12.325, 5.571, 24.498], [-10.27, 4.141, 24.498]]}, "structure_relaxed_by_DFT": {"cell_angstrom": [[0.0, 5.718, 0.0], [-8.219, 0.0, 0.0], [0.0, 0.0, 29.999]], "elements": ["O", "O", "La", "O", "In", "In", "O", "La", "O", "O", "O", "O", "La", "O", "In", "In", "O", "La", "O", "O", "O", "O", "La", "O", "In", "In", "O", "La", "O", "O", "O", "O", "La", "O", "In", "In", "O", "La", "O", "O", "V", "V", "V", "V", "V", "V", "V", "V", "V", "V", "V", "V", "V", "V", "V", "V", "V", "V", "V", "V", "V", "V", "V", "V", "V", "V", "V", "V", "V", "V", "V", "V"], "positions_angstrom": [[-4.254, 1.949, 5.5], [-8.079, 1.949, 5.5], [-2.056, 2.728, 6.146], [-6.166, 5.07, 6.036], [-8.105, 0.088, 6.436], [-4.227, 0.088, 6.436], [-2.057, 0.398, 6.503], [-6.167, 2.8, 6.546], [-3.632, 4.03, 7.494], [-0.48, 4.03, 7.493], [-4.57, 1.062, 8.282], [-7.757, 1.064, 8.28], [-2.056, 5.594, 8.975], [-6.165, 3.534, 9.017], [-8.184, 2.884, 9.302], [-4.146, 2.883, 9.303], [-2.055, 2.26, 9.425], [-6.165, 0.092, 9.75], [-3.622, 4.599, 10.513], [-0.487, 4.599, 10.513], [-4.537, 1.778, 11.139], [-7.791, 1.777, 11.138], [-2.055, 2.997, 11.98], [-6.164, 5.169, 12.126], [-0.03, 0.02, 12.299], [-4.078, 0.021, 12.3], [-2.054, 0.708, 12.516], [-6.164, 2.788, 12.552], [-3.561, 4.064, 13.613], [-0.546, 4.063, 13.612], [-4.529, 1.205, 14.062], [-7.799, 1.203, 14.064], [-2.051, 5.684, 14.866], [-6.164, 3.557, 14.697], [0.107, 2.84, 15.457], [-4.214, 2.841, 15.457], [-2.053, 2.295, 15.745], [-6.162, 5.737, 15.28], [-3.639, 5.607, 16.689], [-0.457, 5.606, 16.69], [-8.211, 6.993, 17.972], [-6.161, 5.638, 18.439], [-12.33, 6.993, 17.971], [-10.27, 5.52, 18.063], [-8.22, 4.177, 17.968], [-6.161, 8.454, 17.89], [-12.321, 4.178, 17.968], [-10.271, 8.417, 17.69], [-8.258, 8.427, 20.134], [-6.16, 7.049, 20.212], [-12.284, 8.427, 20.133], [-10.271, 7.008, 20.133], [-8.247, 5.564, 20.204], [-6.161, 4.089, 20.182], [-12.294, 5.564, 20.204], [-10.271, 4.109, 20.156], [-8.217, 6.986, 22.343], [-6.162, 5.557, 22.343], [-12.326, 6.986, 22.343], [-10.272, 5.557, 22.343], [-8.217, 4.127, 22.343], [-6.162, 8.416, 22.343], [-12.326, 4.127, 22.343], [-10.272, 8.416, 22.343], [-8.217, 8.416, 24.447], [-6.162, 6.986, 24.447], [-12.326, 8.416, 24.447], [-10.272, 6.986, 24.447], [-8.217, 5.557, 24.447], [-6.162, 4.127, 24.447], [-12.326, 5.557, 24.447], [-10.272, 4.127, 24.447]]}, "notes_on_the_results": {"warnings": ["The ceramic's top, from which the height is taken, is at its highest O, and 0.55 Å above the bare face's. Of the atoms in its outer 1 Å, 3 of 4 O have risen by 0.14 to 0.55 Å, 2 of 2 In have risen by 0.25 Å, 1 of 4 O has sunk by 0.45 Å and 1 of 1 La has sunk by 0.22 Å.", "The ceramic itself would cleave for less than the work of adhesion, at 2.73 J/m².", "By PET-MAD's energies of known phases, these two would react, by 0.28 eV an atom. This is their contact before any new phase has grown."]}, "run_times": ["search of a film's placings with PET-MAD (72 atoms): 77 s on 16 vCPUs (AMD EPYC).", "r²SCAN+rVV10 relaxation of a slab, 5 runs (32 to 72 atoms): 37 to 352 s each on 16 vCPUs (AMD EPYC).", "r²SCAN+rVV10 levels of a slab (72 atoms): 83 s on 16 vCPUs (AMD EPYC)."]}